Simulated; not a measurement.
{"property": "formation energy and charge levels of a defect in a 2D semiconductor or insulator", "host": "monolayer MoS₂ (2H) under 4% biaxial tension", "formula": "MoS2", "defect": "Nb on a site of Mo", "symbol": "Nb_Mo", "series": ["Atoms on a site of Mo, in monolayer MoS₂ under 4% biaxial tension, with what is put in changing", "Nb_Mo in monolayer MoS₂, with the biaxial strain changing"], "method": "Plane-wave PAW DFT in our DFT code, on a free-standing monolayer that repeats only in its plane, with no symmetry and no vibrations. r²SCAN+rVV10 made 54 rough relaxations in a cell of 48 sites at one k-point, from different sites, remade bonds, random moves and net spins, and from the lowest neutral shapes among 120 relaxations in the learned potential PET-MAD and in another. r²SCAN+rVV10 relaxed the lowest few at each charge in the main cell of 108 sites at Γ, and HSE06, which has no dispersion here, relaxed the lowest few of those, and each charge's shape at the next. r²SCAN+rVV10 also tried HSE06's lowest. rev-vdW-DF2 relaxed only r²SCAN+rVV10's lowest, or failing that HSE06's. Each of these three functionals has its own lattice, which is strained and held. Forces were brought under 0.025 eV/Å. The charges from −2 to +2 were tried. The screened hybrid is a single point on HSE06's structure. It is r²SCAN with a share of exact exchange that follows the sheet's calculated screening, from 5% at short range to 100% at long range. Spin–orbit coupling is only in the values that name it, which are single points with any moment along the normal. Each listed charge's lowest state in the main cell was tested by our DFT code's search for lower electronic states. A charged cell is corrected to a lone defect by our own form of the dielectric-slab correction (after Komsa and others, Phys. Rev. X 4, 031044), with r²SCAN+rVV10's static polarisabilities and the far atoms' potentials.", "lab_check_and_known_error": "This kind missed its lab check for levels, sites and ionisation energies, and passed it for the type of doping. The levels were measured by tunnelling in Mo and W dichalcogenides on substrates, while these sheets are free, and are themselves uncertain by 0.1 to 0.35 eV. With spin–orbit shifts added, HSE06's one-electron levels missed 21 measured depths by 0.30 eV on average (14% of the gap, against a mark of 10%), mostly by being shallower, and ordered 87% of clearly different pairs rightly. Its charge transition levels missed 12 by 0.29 eV (15%), the screened hybrid's by 0.27 (14%), and both ordered only 55% rightly. HSE06 had the measured type of doping in 24 of 26 cases, and the site, shape or spin in 10 of 14, some of them measured on thicker crystals, and two hosts' ionisation energies missed by 3% on average. Before doubtful measurements were set aside those were 25 of 29, 10 of 15 and, for three hosts, 6%. No formation energy was checked against a measurement. In r²SCAN+rVV10, and mostly in Mo and W dichalcogenides, a cell about twice as large moved formation energies and levels by 0.02 eV on average (under 1% of the mean energy or gap), though a shallow carrier's can move by 0.2. In that functional VASP repeated 49 formation energies to 0.02 eV on average (0.7% of their mean size), and 99 levels to under 0.01 eV (0.3% of the gap). In 59 cases from across this kind, a search with three times the starts found an HSE06 state that was over 0.1 eV lower (4% of a typical gap) at 10 of 195 charges, by up to 0.85 eV, though at none in a Mo or W dichalcogenide.", "definitions": "A defect counts as named while its guests stay near their sites and no other atom leaves its own by most of a bond. Other defects of the same atoms, such as swaps, weren't searched in full. Charge transition levels are thermodynamic, between the lowest shapes and spins found at each charge, and include the weakly screened energy of charging a sheet in vacuum. Of the band gaps, only the screened hybrid's and G₀W₀'s have that energy too, so a level just beyond another method's edge (a negative depth) can be inside a free sheet's gap. The screened hybrid's depths can be a few tenths of an eV too large, as its gap is mostly wider than G₀W₀'s and lacks spin–orbit coupling. A substrate or a dielectric would narrow the gap, and make donors and acceptors shallower. A carrier spreads over the cell if its mean weight on the outer half of the atoms is over 60% of that on all. A charge that is only such a carrier isn't counted, and a method that doesn't hold a charge has no value for its levels. A defect that is positive at mid-gap acts as a donor, and one that is negative as an acceptor, while a neutral one may still be a deep trap. There two charges are given where a level lies within 0.1 eV, and a neutral defect's spread carrier counts as given up. The screening length is 2π times the in-plane polarisability. One-electron levels are Kohn–Sham eigenvalues above that method's valence band, aligned by the far atoms with no charge correction. They're among the ten bands on either side of the last filled one, less those that spread over the cell. Without spin or spin–orbit coupling each holds two electrons. HSE06's solid reservoirs have r²SCAN+rVV10's cells, which are scaled to its own minimum unless they hold layers, chains or molecules. In a limit that is rich in one of the host's elements, the monolayer sets the other's, and no further compound is considered. A method in which the monolayer is unstable against its elements has no such limits. Heights count from the bent sheet, and nearest atoms are in Å from the defect's middle, with z along the normal. Moments are Hirshfeld's. A small v is a vacancy.", "notes": ["At the charge +2, r²SCAN+rVV10 didn't hold a further hole at the defect.", "At the charge -2, r²SCAN+rVV10 didn't hold a further electron at the defect.", "In the screened hybrid the charge +1 is stable over less than 0.15 eV, which is within the method's error."], "host_values": {"lattice_constants_Å": {"HSE06": [3.276], "r²SCAN+rVV10": [3.299], "rev-vdW-DF2": [3.297]}, "bonds_in_HSE06_Å": {"Mo–S": [2.42]}, "band_gap_eV": {"HSE06": 1.29, "screened hybrid": 1.76, "r²SCAN+rVV10": 0.88, "rev-vdW-DF2": 0.9, "r²SCAN+rVV10 with spin–orbit coupling": 0.88}, "valence_band_from_the_vacuum_eV": {"HSE06": -6.16, "screened hybrid": -6.36, "r²SCAN+rVV10": -5.9, "rev-vdW-DF2": -5.94, "r²SCAN+rVV10 with spin–orbit coupling": -5.9}, "static_screening_length_in_r²SCAN+rVV10_Å": 46.4, "formation_energy_eV_per_formula_unit": {"HSE06": -2.77, "r²SCAN+rVV10": -2.63, "rev-vdW-DF2": -2.54}}, "formation_energy_when_neutral_eV": {"from bcc Nb and bcc Mo": {"HSE06": -0.97, "r²SCAN+rVV10": -1.05, "rev-vdW-DF2": -0.84}, "on the two limits": "They are lower bounds, since a guest's own compounds with the host's elements may form first, which can raise them by several eV.", "Mo-rich, with Nb from bcc Nb": {"HSE06": -0.97, "r²SCAN+rVV10": -1.05, "rev-vdW-DF2": -0.84}, "S-rich, with Nb from bcc Nb": {"HSE06": -3.74, "r²SCAN+rVV10": -3.68, "rev-vdW-DF2": -3.38}}, "charge_with_the_Fermi_level_at_mid_gap": {"HSE06": "-1", "screened hybrid": "0 or -1", "r²SCAN+rVV10": "0 or -1", "rev-vdW-DF2": "0 or -1"}, "charges_stable_within_the_gap": {"HSE06": [0, -1], "screened hybrid": [1, 0, -1]}, "charge_transition_levels": [{"transition": "(+1/0)", "from_the_vacuum_eV": {"HSE06": -6.39, "screened hybrid": -6.32, "r²SCAN+rVV10": -6.17, "rev-vdW-DF2": -6.2, "r²SCAN+rVV10 with spin–orbit coupling": -6.16}, "above_the_valence_band_eV": {"HSE06": -0.23, "screened hybrid": 0.04, "r²SCAN+rVV10": -0.26, "rev-vdW-DF2": -0.26, "r²SCAN+rVV10 with spin–orbit coupling": -0.26}, "below_the_conduction_band_eV": {"HSE06": 1.52, "screened hybrid": 1.72, "r²SCAN+rVV10": 1.14, "rev-vdW-DF2": 1.16, "r²SCAN+rVV10 with spin–orbit coupling": 1.14}}, {"transition": "(0/-1)", "from_the_vacuum_eV": {"HSE06": -5.61, "screened hybrid": -5.57, "r²SCAN+rVV10": -5.46, "rev-vdW-DF2": -5.5, "r²SCAN+rVV10 with spin–orbit coupling": -5.45}, "above_the_valence_band_eV": {"HSE06": 0.54, "screened hybrid": 0.79, "r²SCAN+rVV10": 0.45, "rev-vdW-DF2": 0.44, "r²SCAN+rVV10 with spin–orbit coupling": 0.45}, "below_the_conduction_band_eV": {"HSE06": 0.75, "screened hybrid": 0.96, "r²SCAN+rVV10": 0.43, "rev-vdW-DF2": 0.47, "r²SCAN+rVV10 with spin–orbit coupling": 0.43}}], "agreement_of_the_methods": "HSE06, r²SCAN+rVV10 and rev-vdW-DF2 agree on the sign of the formation energy from the elements, and span 0.21 eV, or 20% of the largest. HSE06, screened hybrid, r²SCAN+rVV10 and rev-vdW-DF2 agree on its charge at mid-gap, though a level lies close to there. From the vacuum, the 4 functionals' (+1/0) levels span 0.22 eV, or 17% of HSE06's gap. From the vacuum, the 4 functionals' (0/-1) levels span 0.15 eV, or 12% of HSE06's gap.", "states": [{"charge": 1, "method": "HSE06", "net_spin_μB": 0, "structure": "One Nb lies on a site of Mo, with 6 S at 2.47 Å and 6 Mo at 3.31 Å.", "Bader_charges_e": ["Nb +1.78"], "one_electron_levels_in_the_gap_eV": {"HSE06": ["0.20: empty, 56% on Mo, 38% on S, 6% on Nb"], "r²SCAN+rVV10 with spin–orbit coupling": ["0.09 (×2): empty"]}, "charge_correction_eV": 0.67, "nearest_atoms": ["Nb 0.00 0.00 0.00", "S -1.69 -0.98 1.51", "S 0.00 1.95 1.51", "S 0.00 1.95 -1.51", "S 1.69 -0.98 1.51", "S 1.69 -0.98 -1.51", "S -1.69 -0.98 -1.51", "Mo 1.66 -2.86 0.00", "Mo 3.31 -0.01 0.00", "Mo 1.65 2.87 0.00", "Mo -1.67 -2.86 0.00", "Mo -1.65 2.87 0.00", "Mo -3.31 -0.01 -0.01"]}, {"charge": 0, "method": "HSE06", "net_spin_μB": 1, "structure": "One Nb lies on a site of Mo, with 6 S at 2.47 Å and 6 Mo at 3.31 Å.", "largest_moments_μB": ["Mo 0.10", "Mo 0.10", "Nb 0.10", "Mo 0.10", "Mo 0.10", "Mo 0.10", "Mo 0.10"], "Bader_charges_e": ["Nb +1.77"], "one_electron_levels_in_the_gap_eV": {"HSE06": ["0.33: down, empty, 53% on Mo, 38% on S, 9% on Nb"], "r²SCAN+rVV10 with spin–orbit coupling": ["0.13: empty"]}, "nearest_atoms": ["Nb 0.00 0.00 0.00", "S 0.00 1.95 -1.51", "S 1.69 -0.98 -1.51", "S -1.69 -0.98 -1.51", "S 1.69 -0.98 1.52", "S 0.00 1.95 1.52", "S -1.69 -0.98 1.52", "Mo 1.66 -2.86 0.00", "Mo 3.31 -0.01 0.00", "Mo 1.65 2.87 0.00", "Mo -1.66 -2.86 0.00", "Mo -1.65 2.87 0.00", "Mo -3.31 -0.01 0.00"]}, {"charge": -1, "method": "HSE06", "net_spin_μB": 0, "structure": "One Nb lies on a site of Mo, with 6 S at 2.47 Å and 6 Mo at 3.30 Å.", "Bader_charges_e": ["Nb +1.76"], "one_electron_levels_in_the_gap_eV": {"HSE06": ["0.10: filled, 56% on Mo, 38% on S, 6% on Nb"], "r²SCAN+rVV10 with spin–orbit coupling": ["0.10 (×2): filled"]}, "charge_correction_eV": 0.7, "nearest_atoms": ["Nb 0.00 0.00 0.00", "S 0.00 1.94 -1.52", "S 1.68 -0.97 -1.52", "S -1.68 -0.97 -1.53", "S 0.00 1.94 1.53", "S 1.68 -0.97 1.53", "S -1.68 -0.97 1.53", "Mo -1.65 2.86 0.00", "Mo 1.65 -2.86 0.00", "Mo 3.30 0.00 0.00", "Mo 1.65 2.86 0.00", "Mo -3.30 0.00 0.00", "Mo -1.65 -2.86 0.00"]}], "run_times": ["r²SCAN+rVV10 single point in our DFT code (48 atoms): 20 s on 4 vCPUs (AMD EPYC).", "r²SCAN+rVV10 rough relaxations of the search, up to eight in turn, in our DFT code, 14 runs (48 atoms): 35 to 3,713 s each on 4 vCPUs (AMD EPYC, Intel Xeon).", "relaxations with a learned potential, and not DFT (48 atoms): 9 s on one shared H100.", "relaxations with the learned potential PET-MAD, and not DFT (48 atoms): 64 s on 16 vCPUs (Intel Xeon).", "r²SCAN+rVV10 single point in our DFT code, 5 runs (108 atoms): 23 to 121 s each on 16 vCPUs (AMD EPYC, Intel Xeon).", "r²SCAN+rVV10 relaxation in our DFT code, 6 runs (108 atoms): 68 to 314 s each on 16 vCPUs (AMD EPYC, AMD EPYC 9755, Intel Xeon).", "HSE06 single point in our DFT code (108 atoms): 11 s on one H200.", "HSE06 relaxation in our DFT code, 3 runs (108 atoms): 76 to 429 s each on 16 vCPUs (AMD EPYC, AMD EPYC 9755).", "HSE06 search for a lower electronic state in our DFT code, 3 runs (108 atoms): 45 to 64 s each on one H100.", "r²SCAN+rVV10 search for a lower electronic state in our DFT code, 3 runs (108 atoms): 222 to 652 s each on 16 vCPUs (AMD EPYC, Intel Xeon, Intel Xeon Platinum 8124M).", "screened hybrid single point in our DFT code (108 atoms): 22 s on one H200.", "screened hybrid single point with a search for a lower electronic state in our DFT code, 3 runs (108 atoms): 31 to 93 s each on one H100.", "rev-vdW-DF2 single point in our DFT code (108 atoms): 31 s on 16 vCPUs (AMD EPYC).", "rev-vdW-DF2 relaxation with a search for a lower electronic state in our DFT code, 3 runs (108 atoms): 40 to 370 s each on 16 vCPUs (Intel Xeon).", "r²SCAN+rVV10 spin–orbit single point in our DFT code (108 atoms): 16 s on one H200.", "r²SCAN+rVV10 spin–orbit single point with a search for a lower electronic state in our DFT code, 3 runs (108 atoms): 16 to 30 s each on one H100."]}